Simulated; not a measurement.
{"formula": "Ti2CuAu", "space_group": "P4mm", "property": "Mössbauer parameters", "of": {"nucleus": "197Au"}, "method": {"name": "r²SCAN", "program": "dft", "known_error": "Those of linear gold(I) were 11 to 38% too small, and those of square-planar gold(III) up to 1.9 mm/s off, most of all where the measured one is near zero."}, "notes": ["Spin–orbit coupling is left out, which can move the gradients at and beside Au. In our tests it moved some heavy elements' by next to nothing, and Bi's in Bi₂Se₃ by over half.", "The line was fitted to shifts from −1.47 to +2.45 mm/s, so one outside that range may be further off."], "values": {"sites": {"Au": {"isomer_shift_mm_per_s": null, "quadrupole_splitting_mm_per_s": -1.81, "Vzz_1e21_V_per_m2": -17.1, "asymmetry": 0, "Vzz_axis": "along c (towards a neighbouring Ti)"}}}, "structure": {"cell": {"a": 3.218, "c": 5.975}, "sites": [["Ti", "1a", 0, 0, 0], ["Ti", "1b", 0.5, 0.5, 0.2778], ["Cu", "1a", 0, 0, 0.5001], ["Au", "1b", 0.5, 0.5, 0.7483]], "relaxed_in": "r²SCAN", "starting_structure": "a calculated one from the Open Quantum Materials Database"}, "ground_state": {"method": "r²SCAN", "program": "dft", "energy_above_hull_meV_per_atom": 6, "magnetic_order": "none"}, "notes_on_the_results": {"notes": ["The parameters are for atoms at rest. Velocities are for the γ ray of 77.3 keV. The splitting has the sign of eQVzz, for the ground level's tabulated quadrupole moment Q of +547 mb (Stone, IAEA, INDC(NDS)-0833, 2021).", "At Au the isomer shift comes out as +4.98 mm/s.", "By Löwdin's projections in the DFT code, Au's d orbitals hold 9.59 electrons, and dxy + dx²−y² − (dxz + dyz)/2 − dz² is +0.04, with z along the axis of Vzz. These counts move charge from anions to cations, so they compare only between sites with like neighbours, and to about 0.03 electron. A positive imbalance makes Vzz more positive, but uneven p orbitals, which aren't counted, often outweigh it.", "The isomer shift is against a source in Pt, from the density at the nucleus by a straight line that is fitted to the measured shifts of 12 sites. It misses those by nearly a fifth of their range, so the shift isn't given as a value."]}, "run_times": {"this_property": ["r²SCAN single point with electric field gradients (4 atoms, 16,250 k-points): 2.5 min on 4 vCPUs (Intel Xeon).", "r²SCAN single point with electric field gradients on a coarser k-mesh as a check (4 atoms, 6,300 k-points): 39 s on 4 vCPUs (Intel Xeon).", "r²SCAN single point (4 atoms, 3,388 k-points): 27 s on 4 vCPUs (AMD EPYC).", "Together these used 14 vCPU-minutes."]}}